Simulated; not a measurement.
{"formula": "CaZnGa2", "space_group": "Cmcm", "property": "orbital make-up of the electronic states", "method": {"name": "r²SCAN, with Löwdin's projections of the states", "program": "our DFT code", "known_error": "In our tests on 61 crystals, our DFT code and VASP agreed within 0.05 eV on a centre and 1 point on a share nine times in ten, but another choice of orbitals often changes a share by 10 to 60% of itself, and typically moves a centre by 0.1 eV, or by 0.3 for an early metal's d and 0.7 for a metal's p."}, "notes": ["Our DFT code projects the states on free atoms' orbitals, made orthogonal by Löwdin's method, and our own script averages over energy, so counts and shares are approximate.", "A shell's centre is the mean energy of the middle 80% of its filled states, over all its element's atoms, and its marks are the means around their 10% and 90% points. Its count includes its share of the bonds, so a formally empty shell has one too.", "In our tests against measurement (in arXiv:1505.05245 and arXiv:2007.11150), r²SCAN put the d states of Zn and Cd 1.6 to 3.2 eV too high.", "Energies are from the Fermi level, and states are counted down to −17 eV. A shell may have gaps between its marks, so its centre is a mean and needn't be a level. Weight in a distant band can pull a mark far out, and the centre too.", "Densities of states are of both spins, and are converged to about 5%, except beside narrow peaks and in dips. Those at the Fermi level are averaged over about 0.1 eV, so beside a steep edge they take in its tail.", "The rest of the states lies in shells that aren't named, such as most elements' outer s, or in no orbital, as between the atoms. Most metals' empty p shells aren't projected on, so their neighbours' counts and shares take in part of that weight.", "The empty d shell of Ca is projected on for the shares, and not for the counts.", "The d shell of Ca is wide enough to take in part of the neighbours' states, so its weight at the Fermi level can be too high."], "values": {"filled_shells": {"Zn 3d": {"electrons_per_atom": 9.9, "centre_eV": -7.73, "lower_mark_eV": -8.0, "upper_mark_eV": -7.5}, "Ga 4s": {"electrons_per_atom": 1.4, "centre_eV": -6.45, "lower_mark_eV": -9.3, "upper_mark_eV": -2.1}, "Ga 4p": {"electrons_per_atom": 2.8, "centre_eV": -3.0, "lower_mark_eV": -7.3, "upper_mark_eV": -0.8}}, "states_at_the_fermi_level_per_eV_per_atom": 0.32, "mean_states_per_eV_per_atom_in_ranges_from_the_fermi_level": {"−1.5 to 0 eV": 0.34, "−0.3 to 0 eV": 0.33, "0 to 0.3 eV": 0.31, "0 to 1.5 eV": 0.34}, "shares_at_the_fermi_level_percent": {"Ga 4p": 48, "Ca 3d": 29, "Ga 4s": 11, "Zn 3d": 1, "the rest": 11}, "states_at_the_fermi_level_per_eV_per_atom_of_its_element": {"Ca 3d": 0.38, "Zn 3d": 0.014, "Ga 4s": 0.07, "Ga 4p": 0.31}}, "structure": {"cell": {"a": 4.433, "b": 10.433, "c": 6.657}, "sites": [["Ca", "4c", 0, 0.0883, 0.25], ["Zn", "4c", 0, 0.7939, 0.25], ["Ga", "8f", 0, 0.3765, 0.055]], "relaxed_in": "r²SCAN", "starting_structure": "a calculated one from the Alexandria database"}, "ground_state": {"method": "r²SCAN", "program": "our DFT code", "energy_above_hull_meV_per_atom": 74, "magnetic_order": "none"}, "notes_on_the_results": {"notes": ["Within 1.5 eV of the Fermi level the density of states, per eV and atom and averaged over about 0.1 eV, is highest (0.51) at −1.25 eV. It stays above half of that from −2.53 to −0.83 eV, which reaches beyond those 1.5 eV. Within 1.5 eV of the Fermi level it is lowest (0.21) at −0.60 eV."]}, "run_times": {"this_property": ["Our DFT code, r²SCAN single point with density of states, 2 runs (8 atoms, 486 k-points, 2,560-point k-mesh for the density of states): 22 to 25 s each on 16 vCPUs (AMD EPYC).", "Of these, the runs added for the analysis of the shells (methods run: r²SCAN) used 6.7 vCPU-minutes.", "Of these, the runs added for the analysis of the Fermi level (methods run: r²SCAN) used 5.9 vCPU-minutes.", "A calculation may also rest on runs that weren't added for it."]}}